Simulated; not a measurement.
{"material": "amorphous SiO₂/largely crystalline HfO₂ with an oxide layer of 75% B and 25% Li", "family": "dipole layers between amorphous silica and largely crystalline hafnia", "design": {"dopant": "Li", "codopant": "B", "share": 75}, "added_cations_1e14_per_cm2": {"B": 5.44, "Li": 1.81}, "method": "Learned potentials made this structure. NEP89 quenched the two films, and PET-MAD relaxed them, and then, with every mass set to 25 u, melted the middle of the stack at 5000 K, held it at 3200 K for 4.5 ps, cooled it to 1400 K in 9 ps and then to 100 K, and relaxed it. r²SCAN at 500 eV (PAW, Γ point, dipole correction) then relaxed it for up to 12 steps, towards 0.12 eV/Å. Atoms tagged 0 stayed where the potentials put them, and those tagged 2 moved as one body. The undoped stacks' and crystalline oxides' values were calculated beforehand in the DFT code, with the same PAW files. A threshold shift is the vacuum step of a blank, which is the same stack with a layer of HfO₂, less this stack's.", "check_against_measurements": "This method missed its check: for six elements, differences between mean shifts were 0.32 V off, where 0.25 was allowed and predicting no change gives 0.44. That supports a large change's direction, and not its size. The other quantities are unchecked. No measured shift was compared for B. No measured shift was compared for Li.", "limits": "There is no silicon channel, gate metal or fixed charge, and the layer was put at the interface by hand. The potentials have no explicit long-range electrostatics. PET-MAD's energies favour large dipoles more than r²SCAN's do, so it probably exaggerates differences between layers. The slab's free faces can set its gap. The melt's height is fixed by an assumed volume for each oxide, which the added thickness mostly repeats.", "note": "This is one small glass. Its step scatters from glass to glass by 0.6 to 1.2 V, depending on the layer, so only the mean of many is a prediction. A state's shares are as the DFT code divides it among the atoms, and another division would give other shares.", "zero_of_the_shifts": "The blank only adds HfO₂ to HfO₂, which should shift nothing, yet its vacuum step lies 0.26 ± 0.05 V from that of the stack with no layer, for an unknown cause. So the zero of these shifts is unsure by about that much, and those from the blank were mostly more negative than the measured ones.", "threshold_shift_of_all_cells_V": {"mean": -0.619, "standard_error": 0.096, "cells": 128, "mean_from_the_stack_with_no_layer": -0.355}, "r2SCAN": {"vacuum_step_hafnia_less_silica_eV": -2.767, "slab_gap_eV": 2.423, "highest_filled_state_shares": {"O": 0.93, "Si": 0.04, "Hf": 0.0, "B": 0.0, "Li": 0.02}, "lowest_empty_state_shares": {"O": 0.39, "Si": 0.0, "Hf": 0.6, "B": 0.0, "Li": 0.0}, "threshold_shift_V": 1.344, "largest_force_left_eV_per_angstrom": 0.042, "dopants": {"B": {"effective_coordination_number": 3.08, "oxygen_bond_angstrom": 1.388, "share_of_its_oxygens_on_Si": 0.16, "share_of_its_oxygens_on_Hf": 0.84}, "Li": {"effective_coordination_number": 2.51, "oxygen_bond_angstrom": 1.916, "share_of_its_oxygens_on_Si": 0.5, "share_of_its_oxygens_on_Hf": 0.67}}, "Si_O_Si_bridges": 43, "oxygens_on_one_Si": 10, "O_O_bonds": 0}, "structure_from_the_learned_potentials": {"cell_angstrom": [10.5, 10.5, 28.0], "elements": "O O Si O O O O O O Si Si O Si Si Si O O O Si O O O Si O O O Si Si O O Si O O O Si O Si O O Si O O O O O Si O Si O Si Si O O Si Si Si O O O O O Si O O O O Si Si O O O O Hf Hf O Hf O O Hf O Hf O O Hf Hf O Hf O Hf O O O O O O Hf O O O O O Hf O Hf O O Hf Hf O O Hf O O O O O O O O O Hf O O O O Hf O O Hf Hf Hf O O Hf O Hf Hf O O O O O Hf O O O O O B B B O B O B B O O Li Li O O", "tags": "100001000111110101000100000111101001000111011101100111001001000100101010111212121111222121222211111122111121212122212122121122121111222222221122111111111111111111", "positions_angstrom": [[5.25, 4.453, 10.029], [2.27, 1.735, 8.291], [4.449, 5.534, 6.093], [8.019, 7.15, 5.101], [8.524, 3.012, 6.325], [0.092, 4.985, 10.426], [5.318, 6.712, 5.352], [0.569, 9.319, 8.541], [6.514, 10.289, 7.591], [2.928, 0.823, 9.501], [2.641, 2.069, 13.857], [5.86, 8.483, 9.635], [0.751, 1.23, 11.505], [9.042, 0.361, 13.22], [6.81, 8.898, 8.408], [7.744, 4.392, 13.383], [5.598, 1.404, 5.728], [8.332, 9.073, 9.023], [6.651, 0.181, 5.993], [6.735, 7.722, 7.298], [9.37, 0.597, 7.744], [2.791, 3.521, 14.575], [8.494, 4.187, 7.438], [1.124, 5.967, 8.216], [9.398, 8.479, 6.792], [2.342, 7.92, 7.07], [1.857, 1.486, 6.703], [9.802, 3.607, 10.087], [4.071, 1.737, 10.34], [2.442, 0.905, 14.999], [7.681, 3.104, 12.396], [7.057, 4.287, 8.138], [2.283, 6.13, 12.783], [2.818, 5.676, 5.999], [5.484, 4.293, 8.483], [1.371, 1.944, 12.837], [4.62, 2.615, 6.226], [8.17, 0.663, 5.556], [8.886, 5.684, 7.022], [6.094, 7.669, 11.066], [1.115, 7.28, 10.811], [4.705, 6.717, 11.303], [1.88, 10.378, 6.471], [3.971, 1.722, 12.988], [0.217, 2.358, 10.491], [1.272, 5.944, 9.856], [4.791, 5.529, 7.688], [1.251, 7.331, 12.459], [7.375, 6.79, 11.173], [1.972, 9.331, 7.704], [1.638, 6.504, 6.75], [8.475, 3.572, 11.023], [8.438, 1.859, 13.12], [4.142, 5.283, 10.876], [9.27, 1.555, 6.421], [6.573, 7.714, 5.679], [2.756, 5.327, 10.072], [0.367, 1.914, 6.144], [4.869, 4.063, 5.493], [6.214, 2.572, 11.887], [4.868, 2.918, 7.827], [9.285, 6.987, 6.139], [3.149, 9.836, 8.696], [4.043, 4.11, 12.07], [9.59, 3.572, 8.466], [6.321, 9.27, 5.206], [4.613, 2.499, 11.724], [9.541, 9.507, 8.048], [1.888, 0.439, 10.686], [3.066, 2.214, 5.906], [10.268, 6.916, 13.157], [0.346, 6.641, 5.748], [4.679, 4.675, 18.64], [8.477, 4.027, 18.832], [10.456, 8.169, 18.254], [3.073, 0.603, 21.362], [6.562, 6.617, 16.792], [8.323, 9.695, 20.883], [4.873, 9.458, 18.718], [6.572, 7.29, 22.897], [1.246, 3.997, 18.616], [1.622, 8.74, 13.187], [5.559, 4.08, 16.999], [8.616, 9.089, 18.85], [10.072, 5.851, 21.373], [3.069, 4.476, 22.847], [8.326, 3.186, 22.47], [7.395, 2.367, 18.363], [4.824, 8.438, 22.467], [6.44, 8.164, 18.804], [1.324, 6.967, 21.081], [4.821, 1.721, 21.076], [4.823, 6.969, 21.079], [3.071, 9.727, 22.83], [2.876, 5.757, 19.289], [5.083, 7.579, 15.764], [7.888, 9.756, 13.269], [5.982, 8.857, 12.184], [8.338, 7.199, 18.141], [5.469, 5.68, 14.582], [10.071, 7.289, 22.896], [3.073, 5.85, 21.373], [4.73, 1.888, 16.505], [1.153, 9.656, 14.902], [3.292, 6.948, 15.168], [1.631, 10.075, 16.914], [6.572, 5.853, 21.37], [2.887, 1.401, 17.135], [10.077, 2.036, 22.89], [3.282, 3.26, 18.52], [8.323, 8.44, 22.468], [6.606, 2.952, 15.335], [8.328, 4.445, 20.89], [1.327, 1.72, 21.071], [1.318, 9.692, 20.883], [4.631, 9.266, 16.834], [6.575, 9.732, 22.839], [3.051, 8.154, 18.925], [4.828, 9.693, 20.884], [10.078, 4.479, 22.848], [1.358, 9.456, 18.777], [3.073, 2.033, 22.897], [6.614, 5.656, 19.125], [10.051, 5.493, 19.187], [4.818, 4.443, 20.891], [4.822, 3.186, 22.472], [8.586, 4.735, 16.985], [6.573, 4.479, 22.841], [7.204, 4.894, 15.317], [3.52, 5.328, 14.089], [9.97, 6.367, 17.116], [3.132, 0.316, 19.0], [8.321, 6.97, 21.079], [10.075, 0.601, 21.364], [6.573, 2.039, 22.893], [1.323, 8.436, 22.468], [6.573, 0.604, 21.365], [3.075, 7.287, 22.899], [10.072, 9.73, 22.838], [8.324, 1.72, 21.077], [10.053, 0.227, 11.933], [10.174, 0.036, 19.257], [1.326, 3.185, 22.469], [1.323, 4.441, 20.888], [4.224, 6.491, 17.66], [1.245, 2.379, 17.316], [6.238, 8.558, 14.506], [8.086, 0.134, 17.692], [5.624, 2.878, 16.262], [3.301, 6.865, 18.561], [7.269, 1.033, 18.345], [0.187, 7.811, 15.419], [9.971, 7.024, 14.501], [10.055, 2.933, 19.064], [6.691, 9.056, 13.331], [6.942, 6.894, 18.152], [6.315, 0.419, 19.188], [9.02, 6.267, 15.119], [10.096, 1.474, 17.884], [8.575, 5.901, 12.115], [1.094, 5.275, 17.118], [10.029, 0.116, 14.513]]}, "structure_after_r2SCAN": {"cell_angstrom": [10.5, 10.5, 28.0], "elements": "O O Si O O O O O O Si Si O Si Si Si O O O Si O O O Si O O O Si Si O O Si O O O Si O Si O O Si O O O O O Si O Si O Si Si O O Si Si Si O O O O O Si O O O O Si Si O O O O Hf Hf O Hf O O Hf O Hf O O Hf Hf O Hf O Hf O O O O O O Hf O O O O O Hf O Hf O O Hf Hf O O Hf O O O O O O O O O Hf O O O O Hf O O Hf Hf Hf O O Hf O Hf Hf O O O O O Hf O O O O O B B B O B O B B O O Li Li O O", "tags": "100001000111110101000100000111101001000111011101100111001001000100101010111212121111222121222211111122111121212122212122121122121111222222221122111111111111111111", "positions_angstrom": [[5.258, 4.41, 10.036], [2.27, 1.735, 8.291], [4.449, 5.534, 6.093], [8.019, 7.15, 5.101], [8.524, 3.012, 6.325], [0.093, 4.822, 10.444], [5.318, 6.712, 5.352], [0.569, 9.319, 8.541], [6.514, 10.289, 7.591], [2.884, 0.784, 9.48], [2.493, 1.803, 13.764], [5.804, 8.469, 9.588], [0.633, 1.05, 11.428], [8.922, 0.151, 13.084], [6.81, 8.898, 8.408], [7.6, 4.188, 13.234], [5.598, 1.404, 5.728], [8.326, 9.072, 9.027], [6.651, 0.181, 5.993], [6.735, 7.722, 7.298], [9.37, 0.597, 7.744], [2.636, 3.22, 14.548], [8.494, 4.187, 7.438], [1.124, 5.967, 8.216], [9.398, 8.479, 6.792], [2.342, 7.92, 7.07], [1.857, 1.486, 6.703], [9.756, 3.489, 10.066], [4.025, 1.675, 10.285], [2.306, 0.558, 14.818], [7.595, 2.902, 12.26], [7.057, 4.287, 8.138], [1.989, 5.808, 12.698], [2.818, 5.676, 5.999], [5.484, 4.293, 8.483], [1.204, 1.77, 12.778], [4.62, 2.615, 6.226], [8.17, 0.663, 5.556], [8.886, 5.684, 7.022], [5.914, 7.625, 11.006], [1.046, 7.143, 10.711], [4.524, 6.658, 11.222], [1.88, 10.378, 6.471], [3.848, 1.556, 12.903], [0.078, 2.174, 10.432], [1.24, 5.789, 9.816], [4.791, 5.529, 7.688], [1.055, 7.082, 12.342], [7.189, 6.749, 11.184], [1.972, 9.331, 7.704], [1.638, 6.504, 6.75], [8.38, 3.456, 10.925], [8.386, 1.674, 12.963], [4.081, 5.174, 10.831], [9.27, 1.555, 6.421], [6.573, 7.714, 5.679], [2.705, 5.128, 10.019], [0.367, 1.914, 6.144], [4.869, 4.063, 5.493], [6.124, 2.38, 11.8], [4.868, 2.918, 7.827], [9.285, 6.987, 6.139], [3.149, 9.836, 8.696], [3.966, 3.98, 12.027], [9.59, 3.572, 8.466], [6.321, 9.27, 5.206], [4.526, 2.365, 11.683], [9.541, 9.507, 8.048], [1.848, 0.356, 10.651], [3.066, 2.214, 5.906], [10.03, 6.713, 12.97], [0.346, 6.641, 5.748], [4.477, 4.181, 18.332], [8.237, 3.523, 18.527], [10.227, 7.691, 17.998], [2.834, 0.029, 21.076], [6.356, 6.186, 16.548], [8.084, 9.121, 20.598], [4.628, 8.938, 18.463], [6.333, 6.716, 22.611], [1.006, 3.494, 18.308], [1.477, 8.475, 13.045], [5.332, 3.656, 16.67], [8.37, 8.629, 18.543], [9.834, 5.277, 21.088], [2.83, 3.903, 22.561], [8.087, 2.612, 22.184], [7.086, 1.893, 18.096], [4.585, 7.864, 22.182], [6.199, 7.658, 18.552], [1.085, 6.393, 20.795], [4.583, 1.148, 20.791], [4.584, 6.395, 20.793], [2.832, 9.153, 22.544], [2.645, 5.228, 18.996], [4.934, 7.238, 15.498], [7.733, 9.594, 13.136], [5.737, 8.808, 12.124], [8.124, 6.704, 17.93], [5.238, 5.379, 14.368], [9.832, 6.715, 22.61], [2.834, 5.276, 21.088], [4.601, 1.419, 16.254], [0.97, 9.348, 14.727], [3.1, 6.715, 14.973], [1.456, 9.66, 16.704], [6.333, 5.279, 21.085], [2.752, 0.971, 16.928], [9.838, 1.462, 22.604], [3.083, 2.756, 18.225], [8.084, 7.867, 22.182], [6.412, 2.559, 15.018], [8.089, 3.871, 20.605], [1.088, 1.147, 20.786], [1.08, 9.119, 20.597], [4.389, 8.89, 16.589], [6.336, 9.159, 22.554], [2.791, 7.629, 18.645], [4.589, 9.12, 20.598], [9.839, 3.905, 22.562], [1.131, 8.962, 18.505], [2.834, 1.459, 22.611], [6.388, 5.139, 18.844], [9.83, 4.962, 18.917], [4.58, 3.869, 20.605], [4.583, 2.612, 22.186], [8.374, 4.279, 16.703], [6.334, 3.906, 22.556], [6.962, 4.537, 15.12], [3.268, 5.035, 13.966], [9.762, 5.929, 16.859], [2.922, -0.192, 18.794], [8.083, 6.396, 20.793], [9.836, 0.028, 21.078], [6.334, 1.465, 22.607], [1.084, 7.863, 22.182], [6.334, 0.03, 21.079], [2.836, 6.713, 22.614], [9.833, 9.157, 22.553], [8.085, 1.147, 20.791], [9.968, -0.008, 11.828], [9.928, -0.464, 18.973], [1.087, 2.612, 22.184], [1.084, 3.868, 20.602], [4.015, 6.005, 17.392], [1.057, 1.89, 17.045], [6.162, 8.292, 14.38], [7.851, -0.314, 17.377], [5.442, 2.433, 15.95], [3.063, 6.348, 18.274], [7.014, 0.551, 18.046], [-0.02, 7.504, 15.241], [9.745, 6.756, 14.317], [9.797, 2.414, 18.705], [6.539, 8.898, 13.223], [6.728, 6.417, 17.904], [6.104, -0.114, 18.909], [8.8, 5.975, 14.927], [9.883, 0.97, 17.498], [8.348, 5.72, 12.0], [0.871, 4.81, 16.84], [9.868, -0.128, 14.403]]}, "run_times": ["melt and quench of 2 cells with the learned potential PET-MAD, 64 runs (162 atoms): 2,270 to 5,914 s each on 4 vCPUs (AMD EPYC, Intel Xeon).", "r²SCAN relaxation, 128 runs (162 atoms): 100 to 643 s each on 16 vCPUs (AMD EPYC, Intel Xeon).", "HSE06 single point, 4 runs (162 atoms): 391 to 588 s each on 16 vCPUs (AMD EPYC)."]}